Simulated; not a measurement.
{"formula": "Ni2SbTe3", "space_group": "C2/m", "property": "band gap", "method": {"name": "HSE06, without phonons or spin–orbit coupling", "program": "dft", "known_error": "In our tests HSE06 closed several narrow gaps, of up to 0.3 eV, and an optical one of 0.75 eV. A zero can also be false where the real crystal has a lower symmetry."}, "notes": ["The calculation keeps the crystal's symmetry, so it could miss a gap that needs orbitals or charges to order, or atoms to pair."], "values": {"band_gap_eV": 0.0, "band_gap_with_spin_orbit_eV": null}, "structure": {"cell": {"a": 13.387, "b": 7.716, "c": 5.323, "beta": 90.18}, "sites": [["Ni", "2a", 0, 0, 0], ["Ni", "2b", 0, 0.5, 0], ["Ni", "4e", 0.25, 0.25, 0], ["Sb", "4i", 0.1668, 0, 0.2515], ["Te", "4i", 0.3293, 0, 0.7619], ["Te", "8j", 0.0852, 0.2442, 0.7618]], "relaxed_in": "r²SCAN", "starting_structure": "a calculated one from the Alexandria database"}, "ground_state": {"method": "r²SCAN", "program": "dft", "energy_above_hull_meV_per_atom": 45, "band_gap_eV": 0.0, "band_gap_with_spin_orbit_eV": 0.0, "magnetic_order": "none"}, "notes_on_the_results": {"notes": ["HSE06 with spin–orbit coupling wasn't run, since so plain a metal would have no gap with it either.", "The remaining notes are on the crystal's structure and ground state.", "The crystal's structure is within 0.1 Å of space group P-3m1."]}, "run_times": {"this_property": ["HSE06 single point with band energies (12 atoms, 60 k-points, bands at 14 k-points): 78 s on 16 vCPUs (AMD EPYC).", "HSE06 single point (12 atoms, 60 k-points): 35 s on 16 vCPUs (AMD EPYC).", "Together these used 30 vCPU-minutes."]}}